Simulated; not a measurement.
{"material": "amorphous SiO₂/largely crystalline HfO₂ with an oxide layer of 75% Al and 25% Eu", "family": "dipole layers between amorphous silica and largely crystalline hafnia", "design": {"dopant": "Eu", "codopant": "Al", "share": 75}, "added_cations_1e14_per_cm2": {"Al": 5.44, "Eu": 1.81}, "method": "Learned potentials made this structure. NEP89 quenched the two films, and PET-MAD relaxed them, and then, with every mass set to 25 u, melted the middle of the stack at 5000 K, held it at 3200 K for 4.5 ps, cooled it to 1400 K in 9 ps and then to 100 K, and relaxed it. r²SCAN in VASP at 420 eV (PAW, Γ point, dipole correction) then relaxed it for up to 12 steps, towards 0.12 eV/Å. Atoms tagged 0 stayed where the potentials put them, and those tagged 2 moved as one body. A threshold shift is the vacuum step of a blank, which is the same stack with a layer of HfO₂, less this stack's. The learned potential is poor for open 4f shells, so it melted Y in place of Eu, and only the DFT relaxation tells the two apart. There Eu is trivalent, with its 4f electrons held in the core, so their levels are left out of the gap. Our DFT code has no PAW file of Eu, Gd or Yb with 4f in the core, so VASP calculated these cells. The undoped ones are our DFT code's.", "check_against_measurements": "This method missed its check: for six elements, differences between mean shifts were 0.32 V off, where 0.25 was allowed and predicting no change gives 0.44. That supports a large change's direction, and not its size. The other quantities are unchecked. Measured with Al alone, in other stacks: +40 mV for each 10¹⁴/cm² (Suarez-Segovia et al., IEEE Electron Device Letters), and +0.12 V for 0.56 nm of its oxide (Zheng et al., IEEE Transactions on Electron Devices, 2022). No measured shift was compared for Eu.", "limits": "There is no silicon channel, gate metal or fixed charge, and the layer was put at the interface by hand. The potentials have no explicit long-range electrostatics. PET-MAD's energies favour large dipoles more than r²SCAN's do, so it probably exaggerates differences between layers. The slab's free faces can set its gap. The melt's height is fixed by an assumed volume for each oxide, which the added thickness mostly repeats.", "note": "This is one small glass. Its step scatters from glass to glass by 0.6 to 1.2 V, depending on the layer, so only the mean of many is a prediction. A state's shares are of its weight inside VASP's PAW spheres, and another division would give other shares.", "zero_of_the_shifts": "The blank only adds HfO₂ to HfO₂, which should shift nothing, yet its vacuum step lies 0.26 ± 0.05 V from that of the stack with no layer, for an unknown cause. So the zero of these shifts is unsure by about that much, and those from the blank were mostly more negative than the measured ones.", "threshold_shift_of_all_cells_V": {"mean": 0.061, "standard_error": 0.088, "cells": 125, "mean_from_the_stack_with_no_layer": 0.329}, "r2SCAN": {"vacuum_step_hafnia_less_silica_eV": -2.544, "slab_gap_eV": 3.21, "highest_filled_state_shares": {"Si": 0.0, "O": 0.96, "Hf": 0.01, "Al": 0.0, "Eu": 0.02}, "lowest_empty_state_shares": {"Si": 0.0, "O": 0.14, "Hf": 0.86, "Al": 0.0, "Eu": 0.0}, "threshold_shift_V": 0.703, "largest_force_left_eV_per_angstrom": 0.094, "dopants": {"Al": {"effective_coordination_number": 4.33, "oxygen_bond_angstrom": 1.819, "share_of_its_oxygens_on_Si": 0.38, "share_of_its_oxygens_on_Hf": 0.73}, "Eu": {"effective_coordination_number": 5.78, "oxygen_bond_angstrom": 2.366, "share_of_its_oxygens_on_Si": 0.46, "share_of_its_oxygens_on_Hf": 0.62}}, "Si_O_Si_bridges": 40, "oxygens_on_one_Si": 16, "O_O_bonds": 0}, "structure_from_the_learned_potentials": {"cell_angstrom": [10.5, 10.5, 29.0], "elements": "Si O O O O Si Si O O O Si O Si O O Si Si O Si Si O O O O O O O Si O O Si O O O O O O O Si O Si Si O O Si O Si O O O O Si O O O O Si O O O Si O O Si O O Si O O Si Si Si O O O O Hf O O Hf Hf O O O O O Hf O O O O O Hf O O O Hf O O O O O O Hf O O Hf Hf Hf O O O O O Hf O O Hf Hf Hf O O Hf O O Hf O O O O Hf Hf O O Hf O Hf O Hf Hf O Hf Hf O O O O Al O Al Al Al O Eu Al O O Al O O Eu O O O", "tags": "11111010010010001101010101001101001111001001101010010010000111100101101111211121121112111212112221221111212212122111111222222121212211222212222211111111111111111111", "positions_angstrom": [[0.128, 4.503, 11.003], [9.133, 8.8, 14.345], [3.858, 8.005, 12.391], [10.318, 1.029, 15.769], [1.777, 4.986, 14.132], [1.683, 9.349, 6.153], [9.191, 6.804, 9.871], [3.358, 4.165, 8.749], [4.925, 0.256, 5.911], [8.272, 7.946, 10.574], [9.61, 0.079, 6.338], [5.833, 0.377, 8.378], [3.104, 1.621, 11.697], [0.012, 7.313, 9.03], [5.95, 8.423, 5.581], [5.747, 9.278, 8.647], [8.785, 2.192, 10.202], [3.072, 3.044, 12.506], [7.364, 8.308, 6.425], [7.328, 2.64, 12.916], [2.105, 6.207, 7.996], [0.53, 3.744, 12.351], [8.967, 1.576, 6.159], [8.59, 2.996, 13.839], [4.511, 8.769, 7.702], [5.779, 9.05, 10.211], [7.072, 8.589, 8.009], [4.584, 9.181, 6.108], [9.618, 0.887, 10.736], [1.573, 1.065, 11.914], [1.116, 0.447, 8.458], [4.123, 0.529, 12.319], [8.209, 4.13, 6.85], [3.106, 8.949, 5.43], [1.32, 9.847, 14.461], [4.246, 5.466, 12.805], [7.597, 2.358, 11.314], [6.835, 9.127, 12.485], [8.014, 2.541, 7.082], [8.266, 6.064, 8.75], [0.151, 8.882, 13.81], [0.682, 6.831, 7.625], [0.907, 7.991, 6.547], [0.126, 9.353, 12.227], [6.778, 8.165, 11.152], [1.533, 2.036, 8.443], [9.027, 1.376, 16.564], [8.243, 2.182, 8.653], [1.446, 4.982, 10.229], [2.145, 10.183, 7.465], [6.48, 2.259, 6.674], [0.464, 0.104, 11.237], [10.131, 0.107, 7.895], [10.202, 5.732, 6.969], [6.527, 4.054, 13.163], [7.892, 6.78, 6.256], [8.597, 5.654, 7.2], [3.987, 2.076, 7.483], [8.492, 9.428, 6.018], [9.677, 5.834, 11.081], [1.764, 3.511, 13.405], [3.673, 6.345, 10.254], [9.78, 3.455, 10.13], [5.31, 1.259, 7.115], [0.48, 10.253, 5.459], [3.46, 1.904, 10.128], [3.064, 2.584, 8.681], [1.208, 10.163, 9.864], [6.005, 6.783, 11.386], [2.675, 5.5, 9.316], [4.381, 6.643, 11.716], [0.506, 5.875, 14.661], [4.18, 3.804, 15.802], [0.07, 3.023, 19.518], [1.948, 9.541, 21.756], [8.691, 5.444, 17.962], [7.206, 8.281, 14.561], [5.367, 10.477, 17.835], [8.946, 9.541, 21.755], [3.292, 9.79, 17.821], [2.168, 6.775, 19.342], [3.698, 9.214, 23.569], [3.604, 0.456, 19.768], [2.799, 5.676, 17.656], [1.656, 2.395, 14.525], [1.943, 1.568, 21.555], [8.772, 6.862, 19.381], [0.158, 0.419, 20.023], [3.746, 5.728, 20.046], [5.447, 4.289, 21.755], [5.833, 2.533, 17.491], [8.948, 4.293, 21.758], [5.515, 6.713, 19.506], [6.976, 6.38, 14.196], [3.696, 1.522, 23.509], [0.196, 6.774, 23.519], [3.698, 0.154, 22.038], [7.027, 8.068, 19.257], [7.197, 6.773, 23.514], [1.948, 4.292, 21.753], [0.303, 5.875, 19.485], [7.207, 0.396, 19.804], [5.484, 5.648, 17.776], [5.426, 1.615, 19.253], [0.199, 3.963, 23.568], [1.531, 0.432, 17.936], [5.446, 8.068, 23.145], [0.196, 0.156, 22.039], [6.97, 4.235, 17.666], [7.195, 3.963, 23.57], [7.223, 2.968, 19.456], [0.196, 9.216, 23.568], [8.944, 1.569, 21.558], [7.021, 4.358, 15.716], [5.186, 5.053, 14.481], [8.998, 2.9, 17.286], [1.627, 8.632, 18.91], [8.884, 1.887, 19.546], [7.45, 9.64, 17.976], [8.946, 8.069, 23.145], [8.948, 6.82, 21.561], [3.698, 6.772, 23.517], [5.446, 2.817, 23.144], [5.444, 1.568, 21.558], [0.196, 1.522, 23.511], [0.01, 4.412, 17.777], [7.195, 9.214, 23.569], [9.208, 0.477, 18.012], [5.444, 6.816, 21.561], [7.574, 0.735, 16.24], [8.947, 2.817, 23.144], [1.946, 8.07, 23.148], [0.438, 5.596, 16.281], [7.186, 5.61, 19.972], [0.197, 5.408, 22.046], [5.448, 9.539, 21.753], [3.698, 5.406, 22.043], [7.197, 1.521, 23.515], [1.878, 1.907, 19.307], [7.197, 5.404, 22.043], [1.945, 6.82, 21.564], [1.947, 2.817, 23.14], [7.198, 0.155, 22.041], [3.696, 3.963, 23.568], [7.129, 8.415, 16.51], [4.124, 7.874, 18.588], [5.418, 9.64, 14.519], [8.032, 4.721, 14.231], [9.398, 8.589, 18.542], [3.97, 6.87, 16.955], [3.302, 3.917, 17.355], [5.636, 10.418, 12.905], [0.913, 7.428, 14.155], [5.395, 1.286, 15.731], [1.53, 0.904, 15.358], [1.656, 3.216, 17.568], [9.548, 5.559, 14.128], [0.244, 9.792, 18.659], [3.704, 2.893, 18.892], [3.241, 0.498, 16.033], [3.321, 8.614, 14.358], [6.404, 1.407, 13.505], [2.978, 8.327, 16.512], [4.517, 6.765, 15.305]]}, "structure_after_r2SCAN": {"cell_angstrom": [10.5, 10.5, 29.0], "elements": "Si O O O O Si Si O O O Si O Si O O Si Si O Si Si O O O O O O O Si O O Si O O O O O O O Si O Si Si O O Si O Si O O O O Si O O O O Si O O O Si O O Si O O Si O O Si Si Si O O O O Hf O O Hf Hf O O O O O Hf O O O O O Hf O O O Hf O O O O O O Hf O O Hf Hf Hf O O O O O Hf O O Hf Hf Hf O O Hf O O Hf O O O O Hf Hf O O Hf O Hf O Hf Hf O Hf Hf O O O O Al O Al Al Al O Eu Al O O Al O O Eu O O O", "tags": "11111010010010001101010101001101001111001001101010010010000111100101101111211121121112111212112221221111212212122111111222222121212211222212222211111111111111111111", "positions_angstrom": [[0.143, 4.56, 10.987], [9.092, 9.09, 14.417], [3.802, 8.187, 12.219], [10.191, 1.516, 15.52], [1.739, 5.257, 13.977], [1.683, 9.349, 6.153], [9.178, 6.828, 9.86], [3.358, 4.165, 8.749], [4.925, 0.256, 5.911], [8.286, 7.989, 10.575], [9.61, 0.079, 6.338], [5.833, 0.377, 8.378], [3.082, 1.755, 11.704], [0.012, 7.313, 9.03], [5.95, 8.423, 5.581], [5.747, 9.278, 8.647], [8.836, 2.332, 10.148], [3.06, 3.2, 12.467], [7.364, 8.308, 6.425], [7.336, 2.969, 12.801], [2.105, 6.207, 7.996], [0.486, 3.798, 12.355], [8.967, 1.576, 6.159], [8.533, 3.298, 13.823], [4.511, 8.769, 7.702], [5.786, 9.12, 10.215], [7.072, 8.589, 8.009], [4.584, 9.181, 6.108], [9.592, 1.023, 10.767], [1.562, 1.201, 11.922], [1.116, 0.447, 8.458], [4.082, 0.659, 12.402], [8.209, 4.13, 6.85], [3.106, 8.949, 5.43], [1.212, 10.171, 14.564], [4.162, 5.651, 12.717], [7.676, 2.693, 11.23], [6.874, 9.319, 12.423], [8.014, 2.541, 7.082], [8.266, 6.064, 8.75], [0.105, 9.177, 13.869], [0.682, 6.831, 7.625], [0.907, 7.991, 6.547], [0.088, 9.559, 12.278], [6.802, 8.261, 11.153], [1.533, 2.036, 8.443], [8.933, 1.851, 16.35], [8.243, 2.182, 8.653], [1.502, 5.064, 10.317], [2.145, 10.183, 7.465], [6.48, 2.259, 6.674], [0.442, 0.252, 11.245], [10.131, 0.107, 7.895], [10.202, 5.732, 6.969], [6.526, 4.38, 13.041], [7.892, 6.78, 6.256], [8.597, 5.654, 7.2], [3.987, 2.076, 7.483], [8.492, 9.428, 6.018], [9.648, 5.849, 11.07], [1.767, 3.724, 13.375], [3.711, 6.414, 10.151], [9.911, 3.518, 10.006], [5.31, 1.259, 7.115], [0.48, 10.253, 5.459], [3.481, 1.942, 10.141], [3.064, 2.584, 8.681], [1.179, 10.231, 9.901], [5.993, 6.904, 11.399], [2.675, 5.5, 9.316], [4.341, 6.805, 11.608], [0.509, 6.18, 14.526], [4.182, 4.217, 15.651], [0.035, 3.495, 19.334], [1.925, 10.09, 21.501], [8.662, 5.921, 17.766], [7.171, 8.593, 14.515], [5.354, 10.927, 17.715], [8.924, 10.09, 21.499], [3.293, 10.211, 17.603], [2.162, 7.281, 19.079], [3.675, 9.763, 23.314], [3.523, 0.961, 19.534], [2.804, 6.138, 17.449], [1.755, 2.706, 14.587], [1.921, 2.117, 21.299], [8.744, 7.371, 19.147], [0.196, 0.913, 19.75], [3.731, 6.254, 19.813], [5.424, 4.838, 21.5], [5.816, 3.014, 17.35], [8.925, 4.842, 21.503], [5.505, 7.249, 19.282], [7.0, 6.707, 14.079], [3.674, 2.071, 23.254], [0.173, 7.323, 23.264], [3.676, 0.702, 21.783], [7.028, 8.589, 19.123], [7.175, 7.322, 23.259], [1.926, 4.841, 21.498], [0.288, 6.375, 19.282], [7.197, 0.914, 19.598], [5.476, 6.192, 17.552], [5.375, 2.091, 19.045], [0.177, 4.512, 23.313], [1.452, 0.905, 17.538], [5.424, 8.617, 22.89], [0.173, 0.704, 21.784], [6.93, 4.723, 17.532], [7.173, 4.512, 23.315], [7.207, 3.478, 19.287], [0.174, 9.765, 23.313], [8.922, 2.118, 21.303], [6.998, 4.733, 15.598], [5.201, 5.444, 14.334], [8.932, 3.351, 17.143], [1.607, 9.146, 18.667], [8.835, 2.375, 19.294], [7.39, 10.132, 17.79], [8.924, 8.618, 22.89], [8.926, 7.369, 21.305], [3.676, 7.321, 23.262], [5.424, 3.366, 22.889], [5.422, 2.117, 21.303], [0.174, 2.071, 23.256], [-0.055, 4.868, 17.647], [7.172, 9.763, 23.314], [9.168, 0.938, 17.797], [5.422, 7.365, 21.306], [7.48, 1.181, 16.096], [8.924, 3.366, 22.889], [1.923, 8.619, 22.893], [0.45, 5.967, 16.151], [7.148, 6.115, 19.728], [0.175, 5.956, 21.79], [5.425, 10.088, 21.497], [3.675, 5.955, 21.788], [7.175, 2.07, 23.26], [1.821, 2.367, 19.056], [7.175, 5.953, 21.788], [1.923, 7.369, 21.308], [1.924, 3.366, 22.885], [7.176, 0.704, 21.786], [3.674, 4.512, 23.313], [7.047, 8.787, 16.455], [4.095, 8.373, 18.419], [5.501, 9.964, 14.423], [8.014, 5.059, 14.109], [9.39, 9.055, 18.303], [4.023, 7.288, 16.739], [3.232, 4.373, 17.152], [5.716, 10.67, 12.804], [0.903, 7.736, 14.099], [5.316, 1.816, 15.502], [1.446, 1.246, 15.45], [1.599, 3.678, 17.404], [9.55, 5.845, 14.009], [0.202, 10.279, 18.376], [3.655, 3.358, 18.678], [3.288, 0.852, 15.881], [3.311, 9.096, 14.121], [6.396, 1.717, 13.295], [3.03, 8.729, 16.325], [4.56, 7.18, 15.086]]}, "run_times": ["melt and quench of 2 cells with the learned potential PET-MAD, 64 runs (164 atoms): 3,118 to 6,490 s each on 4 vCPUs (AMD EPYC).", "r²SCAN relaxation in VASP, 128 runs (164 atoms): 824 to 10,440 s each on 16 vCPUs (AMD EPYC, Intel Xeon).", "HSE06 single point in VASP, 4 runs (164 atoms): 1,146 to 2,116 s each on 16 vCPUs (AMD EPYC)."]}